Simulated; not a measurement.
{"series": "Guests at the coincidence interface of Mo(110) with Ti(0001)", "what_changes": "the guest", "about": "These values are gathered from the members' own records, and the series may have further members that aren't given here. A pair of members is compared in the methods that have both. The methods disagree on it if two put it in opposite orders, each by more than any stated margin, and it's otherwise too close to tell if one is within that margin. Signs are counted likewise. A percentage is null where the mean size is within the margin. Agreement between methods doesn't show that they're right.", "quantities": [{"quantity": "segregation energy, in eV: the guest's lowest form at the interface less its lowest in the bulk, so negative where it's bound", "methods_and_checks": [{"for": ["H", "C", "N", "O", "F", "Mg", "Al", "Si", "P", "S", "Cl", "Ti", "Ni", "Cu", "Zn", "Nb", "Ru", "Ag", "Sn", "Ta", "W", "Re"], "about": "r²SCAN relaxations, from a learned potential's search, with the other methods as single points on those structures, scaled to their own lattices. They're at 0 K, with one guest in a small periodic cell. In our tests on 6 cases at interfaces, twice the area moved the lowest segregation energy by 0.04 eV on average (8% of the mean size, and at most 0.11 eV), and the change in the work of separation by 0.07 eV on average (8% of the mean size, and at most 0.18 eV). Harder searches on other potentials found a form over 0.05 eV lower, in the bulk or at the interface, in none of 20 random cases, and on the faces in 4 of 20. None of those tests had a compound wire or SiO2. Too few measurements could be compared to pass or fail our segregation energies at interfaces. Against the only one, a loosely measured enthalpy at Al's interface with Al₂O₃, r²SCAN bound the guest too weakly, by 57% of the measured size."}, {"for": ["Mn", "Co"], "about": "r²SCAN relaxations, from a learned potential's search, with the other methods as single points on those structures, scaled to their own lattices. They're at 0 K, with one guest in a small periodic cell. In our tests on 6 cases at interfaces, twice the area moved the lowest segregation energy by 0.04 eV on average (8% of the mean size, and at most 0.11 eV), and the change in the work of separation by 0.07 eV on average (8% of the mean size, and at most 0.18 eV). Harder searches on other potentials found a form over 0.05 eV lower, in the bulk or at the interface, in none of 20 random cases, and on the faces in 4 of 20. None of those tests had a compound wire or SiO2. Too few measurements could be compared to pass or fail our segregation energies at interfaces. Against the only one, a loosely measured enthalpy at Al's interface with Al₂O₃, r²SCAN bound the guest too weakly, by 57% of the measured size."}], "members": [{"member": "H", "note": "In its lowest form at the interface the guest has slipped into or just under the first layer of the Ti, and deeper places there may be lower still.", "r²SCAN": -1.36, "PBEsol": -1.29, "RPBE": -1.22}, {"member": "C", "r²SCAN": -2.74, "PBEsol": -2.63, "RPBE": -2.42}, {"member": "N", "r²SCAN": -3.94, "PBEsol": -3.79, "RPBE": -3.48}, {"member": "O", "note": "A form at the interface that relaxed about 0.4 eV lower isn't counted, since in it the guest had moved into a grain.", "r²SCAN": -4.8, "PBEsol": -4.68, "RPBE": -4.32}, {"member": "F", "note": "A form at the interface that relaxed about 0.1 eV lower isn't counted, since in it the guest had moved into a grain. In its lowest form at the interface the guest has slipped into or just under the first layer of the Ti, and deeper places there may be lower still.", "r²SCAN": -4.94, "PBEsol": -4.83, "RPBE": -4.47}, {"member": "Mg", "note": "A form at the interface that relaxed about 0.4 eV lower isn't counted, since in it the materials mixed.", "r²SCAN": 0.05, "PBEsol": 0.05, "RPBE": 0.05}, {"member": "Al", "note": "A form at the interface that relaxed about 0.2 eV lower isn't counted, since in it the materials mixed. A form that counts at the interface moves three or more of the host's atoms by over 0.6 Å in this narrow cell, so its energy may depend on the coverage. ", "r²SCAN": -0.55, "PBEsol": -0.76, "RPBE": -0.34}, {"member": "Si", "note": "A form that counts at the interface moves three or more of the host's atoms by over 0.6 Å in this narrow cell, so its energy may depend on the coverage. ", "r²SCAN": -1.37, "PBEsol": -1.46, "RPBE": -1.13}, {"member": "P", "r²SCAN": -2.78, "PBEsol": -2.69, "RPBE": -2.43}, {"member": "S", "note": "A form at the interface that relaxed about 0.2 eV lower isn't counted, since in it the guest had moved into a grain.", "r²SCAN": -3.81, "PBEsol": -3.58, "RPBE": -3.25}, {"member": "Cl", "note": "A form at the interface that relaxed about 2.4 eV lower isn't counted, since in it the materials mixed. A form at the interface that relaxed about 2.6 eV lower isn't counted, since in it the guest had moved into a grain.", "r²SCAN": -1.96, "PBEsol": -1.61, "RPBE": -1.63}, {"member": "Ti", "note": "A form at the interface that relaxed about 0.4 eV lower isn't counted, since in it the materials mixed.", "r²SCAN": 0.18, "PBEsol": 0.17, "RPBE": 0.17}, {"member": "Mn", "r²SCAN": -1.0, "PBEsol": -1.86, "RPBE": -1.26}, {"member": "Co", "r²SCAN": -1.75, "PBEsol": -2.32, "RPBE": -1.79}, {"member": "Ni", "note": "A form that counts at the interface moves three or more of the host's atoms by over 0.6 Å in this narrow cell, so its energy may depend on the coverage. ", "r²SCAN": -2.01, "PBEsol": -2.12, "RPBE": -1.7}, {"member": "Cu", "note": "A form that counts at the interface moves three or more of the host's atoms by over 0.6 Å in this narrow cell, so its energy may depend on the coverage. ", "r²SCAN": -1.48, "PBEsol": -1.64, "RPBE": -1.23}, {"member": "Zn", "note": "A form that counts at the interface moves three or more of the host's atoms by over 0.6 Å in this narrow cell, so its energy may depend on the coverage. ", "r²SCAN": -1.12, "PBEsol": -1.31, "RPBE": -0.88}, {"member": "Nb", "note": "A form that counts at the interface moves three or more of the host's atoms by over 0.6 Å in this narrow cell, so its energy may depend on the coverage. ", "r²SCAN": -0.03, "PBEsol": -0.36, "RPBE": 0.12}, {"member": "Ru", "note": "A form that counts at the interface moves three or more of the host's atoms by over 0.6 Å in this narrow cell, so its energy may depend on the coverage. ", "r²SCAN": -2.52, "PBEsol": -2.6, "RPBE": -2.18}, {"member": "Ag", "note": "A form at the interface that relaxed about 1.0 eV lower isn't counted, since in it the materials mixed.", "r²SCAN": -0.72, "PBEsol": -0.7, "RPBE": -0.68}, {"member": "Sn", "note": "A form at the interface that relaxed about 0.9 eV lower isn't counted, since in it the materials mixed.", "r²SCAN": -0.64, "PBEsol": -0.64, "RPBE": -0.59}, {"member": "Ta", "r²SCAN": 0.11, "PBEsol": 0.09, "RPBE": 0.11}, {"member": "W", "note": "A form at the interface that relaxed about 0.3 eV lower isn't counted, since in it the materials mixed. A form that counts at the interface moves three or more of the host's atoms by over 0.6 Å in this narrow cell, so its energy may depend on the coverage. ", "r²SCAN": -0.49, "PBEsol": -0.77, "RPBE": -0.3}, {"member": "Re", "note": "A form at the interface that relaxed about 0.1 eV lower isn't counted, since in it the materials mixed. A form that counts at the interface moves three or more of the host's atoms by over 0.6 Å in this narrow cell, so its energy may depend on the coverage. ", "r²SCAN": -1.52, "PBEsol": -1.7, "RPBE": -1.25}], "agreement": {"margin": 0.05, "PBEsol against r²SCAN": {"on_each_member's_sign": {"agree": 22, "disagree": 0, "too_close_to_tell": 2}, "on_each_pair's_order": {"agree": 254, "disagree": 13, "too_close_to_tell": 9}, "mean_difference": -0.0767, "mean_absolute_difference_as_percent_of_the_mean_size": 10.4, "mean_absolute_difference_in_changes_between_members_as_percent_of_their_mean_size": 16.3}, "RPBE against r²SCAN": {"on_each_member's_sign": {"agree": 22, "disagree": 0, "too_close_to_tell": 2}, "on_each_pair's_order": {"agree": 259, "disagree": 5, "too_close_to_tell": 12}, "mean_difference": 0.212, "mean_absolute_difference_as_percent_of_the_mean_size": 13.6, "mean_absolute_difference_in_changes_between_members_as_percent_of_their_mean_size": 13.3}}}, {"quantity": "change in the ideal work of separation, in eV for each guest, when the interface is parted into two free faces, with the guest on the face of the wire", "methods_and_checks": [{"for": ["H", "C", "N", "O", "F", "Mg", "Al", "Si", "P", "S", "Cl", "Ti", "Ni", "Cu", "Zn", "Nb", "Ru", "Ag", "Sn", "Ta", "W", "Re"], "about": "r²SCAN relaxations, from a learned potential's search, with the other methods as single points on those structures, scaled to their own lattices. They're at 0 K, with one guest in a small periodic cell. In our tests on 6 cases at interfaces, twice the area moved the lowest segregation energy by 0.04 eV on average (8% of the mean size, and at most 0.11 eV), and the change in the work of separation by 0.07 eV on average (8% of the mean size, and at most 0.18 eV). Harder searches on other potentials found a form over 0.05 eV lower, in the bulk or at the interface, in none of 20 random cases, and on the faces in 4 of 20. None of those tests had a compound wire or SiO2. This sort missed its lab check, of the sign of a guest's effect on adhesion. With the guest in the lowest form that counted on either face, r²SCAN (in some cases r²SCAN+rVV10) had the right sign in 12 of 13 cases where it lowers a measured adhesion, and in 6 of 11 where it raises one (3 of 11 before we found values on oxides' faces unsound, and stopped counting them). With the guest kept on the wire's face those were 9 of 13 and 9 of 11. Most of the measurements are loose, and a bare face can be far more reactive than a real one."}, {"for": ["Mn", "Co"], "about": "r²SCAN relaxations, from a learned potential's search, with the other methods as single points on those structures, scaled to their own lattices. They're at 0 K, with one guest in a small periodic cell. In our tests on 6 cases at interfaces, twice the area moved the lowest segregation energy by 0.04 eV on average (8% of the mean size, and at most 0.11 eV), and the change in the work of separation by 0.07 eV on average (8% of the mean size, and at most 0.18 eV). Harder searches on other potentials found a form over 0.05 eV lower, in the bulk or at the interface, in none of 20 random cases, and on the faces in 4 of 20. None of those tests had a compound wire or SiO2. This sort missed its lab check, of the sign of a guest's effect on adhesion. With the guest in the lowest form that counted on either face, r²SCAN (in some cases r²SCAN+rVV10) had the right sign in 12 of 13 cases where it lowers a measured adhesion, and in 6 of 11 where it raises one (3 of 11 before we found values on oxides' faces unsound, and stopped counting them). With the guest kept on the wire's face those were 9 of 13 and 9 of 11. Most of the measurements are loose, and a bare face can be far more reactive than a real one."}], "members": [{"member": "H", "note": "In its lowest form at the interface the guest has slipped into or just under the first layer of the Ti, and deeper places there may be lower still. In r²SCAN and RPBE, on the faces, the cell without the guest is magnetic, which may be an artefact.", "r²SCAN": -0.03, "PBEsol": -0.05, "RPBE": -0.1}, {"member": "C", "note": "In r²SCAN and RPBE, on the faces, the cell without the guest is magnetic, which may be an artefact.", "r²SCAN": 1.17, "PBEsol": 1.2, "RPBE": 0.99}, {"member": "N", "note": "In r²SCAN and RPBE, on the faces, the cell without the guest is magnetic, which may be an artefact.", "r²SCAN": 1.44, "PBEsol": 1.44, "RPBE": 1.02}, {"member": "O", "note": "A form at the interface that relaxed about 0.4 eV lower isn't counted, since in it the guest had moved into a grain. In r²SCAN and RPBE, on the faces, the cell without the guest is magnetic, which may be an artefact.", "r²SCAN": 0.65, "PBEsol": 0.57, "RPBE": 0.2}, {"member": "F", "note": "A form at the interface that relaxed about 0.1 eV lower isn't counted, since in it the guest had moved into a grain. In its lowest form at the interface the guest has slipped into or just under the first layer of the Ti, and deeper places there may be lower still. In r²SCAN and RPBE, on the faces, the cell without the guest is magnetic, which may be an artefact.", "r²SCAN": -0.34, "PBEsol": -0.39, "RPBE": -0.63}, {"member": "Mg", "note": "A form at the interface that relaxed about 0.4 eV lower isn't counted, since in it the materials mixed. In r²SCAN and RPBE, on the faces, the cell without the guest is magnetic, which may be an artefact.", "r²SCAN": -1.29, "PBEsol": -1.35, "RPBE": -1.22}, {"member": "Al", "note": "A form at the interface that relaxed about 0.2 eV lower isn't counted, since in it the materials mixed. A form that counts at the interface moves three or more of the host's atoms by over 0.6 Å in this narrow cell, so its energy may depend on the coverage. In r²SCAN and RPBE, on the faces, the cell without the guest is magnetic, which may be an artefact.", "r²SCAN": -0.21, "PBEsol": 0.0, "RPBE": -0.37}, {"member": "Si", "note": "A form that counts at the interface moves three or more of the host's atoms by over 0.6 Å in this narrow cell, so its energy may depend on the coverage. In r²SCAN and RPBE, on the faces, the cell without the guest is magnetic, which may be an artefact.", "r²SCAN": 0.22, "PBEsol": 0.41, "RPBE": 0.06}, {"member": "P", "note": "In r²SCAN and RPBE, on the faces, the cell without the guest is magnetic, which may be an artefact.", "r²SCAN": 0.3, "PBEsol": 0.62, "RPBE": 0.08}, {"member": "S", "note": "A form at the interface that relaxed about 0.2 eV lower isn't counted, since in it the guest had moved into a grain. In r²SCAN and RPBE, on the faces, the cell without the guest is magnetic, which may be an artefact.", "r²SCAN": -0.87, "PBEsol": -0.49, "RPBE": -1.09}, {"member": "Cl", "note": "A form at the interface that relaxed about 2.4 eV lower isn't counted, since in it the materials mixed. A form at the interface that relaxed about 2.6 eV lower isn't counted, since in it the guest had moved into a grain. In r²SCAN and RPBE, on the faces, the cell without the guest is magnetic, which may be an artefact.", "r²SCAN": -4.33, "PBEsol": -4.09, "RPBE": -4.29}, {"member": "Ti", "note": "A form at the interface that relaxed about 0.4 eV lower isn't counted, since in it the materials mixed. In r²SCAN and RPBE, on the faces, the cell without the guest is magnetic, which may be an artefact.", "r²SCAN": -0.26, "PBEsol": -0.26, "RPBE": -0.24}, {"member": "Mn", "r²SCAN": 0.38, "PBEsol": 1.54, "RPBE": 0.8}, {"member": "Co", "r²SCAN": 1.29, "PBEsol": 1.75, "RPBE": 1.23}, {"member": "Ni", "note": "A form that counts at the interface moves three or more of the host's atoms by over 0.6 Å in this narrow cell, so its energy may depend on the coverage. In r²SCAN and RPBE, on the faces, the cell without the guest is magnetic, which may be an artefact.", "r²SCAN": 1.18, "PBEsol": 1.33, "RPBE": 0.9}, {"member": "Cu", "note": "A form that counts at the interface moves three or more of the host's atoms by over 0.6 Å in this narrow cell, so its energy may depend on the coverage. In r²SCAN and RPBE, on the faces, the cell without the guest is magnetic, which may be an artefact.", "r²SCAN": 0.61, "PBEsol": 0.82, "RPBE": 0.36}, {"member": "Zn", "note": "A form that counts at the interface moves three or more of the host's atoms by over 0.6 Å in this narrow cell, so its energy may depend on the coverage. In r²SCAN and RPBE, on the faces, the cell without the guest is magnetic, which may be an artefact.", "r²SCAN": 0.12, "PBEsol": 0.33, "RPBE": -0.13}, {"member": "Nb", "note": "A form that counts at the interface moves three or more of the host's atoms by over 0.6 Å in this narrow cell, so its energy may depend on the coverage. In r²SCAN and RPBE, on the faces, the cell without the guest is magnetic, which may be an artefact.", "r²SCAN": -0.16, "PBEsol": 0.17, "RPBE": -0.27}, {"member": "Ru", "note": "A form that counts at the interface moves three or more of the host's atoms by over 0.6 Å in this narrow cell, so its energy may depend on the coverage. A form on the faces that relaxed about 0.3 eV lower isn't counted, since in it the guest has sunk into the other material, or displaced one of its atoms. In r²SCAN and RPBE, on the faces, the cell without the guest is magnetic, which may be an artefact.", "r²SCAN": 1.9, "PBEsol": 2.04, "RPBE": 1.57}, {"member": "Ag", "note": "A form at the interface that relaxed about 1.0 eV lower isn't counted, since in it the materials mixed. In r²SCAN and RPBE, on the faces, the cell without the guest is magnetic, which may be an artefact.", "r²SCAN": -1.19, "PBEsol": -1.02, "RPBE": -1.42}, {"member": "Sn", "note": "A form at the interface that relaxed about 0.9 eV lower isn't counted, since in it the materials mixed. In r²SCAN and RPBE, on the faces, the cell without the guest is magnetic, which may be an artefact.", "r²SCAN": -1.75, "PBEsol": -1.73, "RPBE": -1.72}, {"member": "Ta", "note": "In r²SCAN and RPBE, on the faces, the cell without the guest is magnetic, which may be an artefact.", "r²SCAN": -0.1, "PBEsol": -0.12, "RPBE": -0.09}, {"member": "W", "note": "A form at the interface that relaxed about 0.3 eV lower isn't counted, since in it the materials mixed. A form that counts at the interface moves three or more of the host's atoms by over 0.6 Å in this narrow cell, so its energy may depend on the coverage. In r²SCAN and RPBE, on the faces, the cell without the guest is magnetic, which may be an artefact.", "r²SCAN": 0.5, "PBEsol": 0.78, "RPBE": 0.31}, {"member": "Re", "note": "A form at the interface that relaxed about 0.1 eV lower isn't counted, since in it the materials mixed. A form that counts at the interface moves three or more of the host's atoms by over 0.6 Å in this narrow cell, so its energy may depend on the coverage. In r²SCAN and RPBE, on the faces, the cell without the guest is magnetic, which may be an artefact.", "r²SCAN": 1.51, "PBEsol": 1.69, "RPBE": 1.22}], "agreement": {"margin": 0.05, "PBEsol against r²SCAN": {"on_each_member's_sign": {"agree": 21, "disagree": 1, "too_close_to_tell": 2}, "on_each_pair's_order": {"agree": 257, "disagree": 12, "too_close_to_tell": 7}, "mean_difference": 0.185, "mean_absolute_difference_as_percent_of_the_mean_size": 22.5, "mean_absolute_difference_in_changes_between_members_as_percent_of_their_mean_size": 17.9}, "RPBE against r²SCAN": {"on_each_member's_sign": {"agree": 22, "disagree": 1, "too_close_to_tell": 1}, "on_each_pair's_order": {"agree": 258, "disagree": 6, "too_close_to_tell": 12}, "mean_difference": -0.149, "mean_absolute_difference_as_percent_of_the_mean_size": 21.8, "mean_absolute_difference_in_changes_between_members_as_percent_of_their_mean_size": 14.7}}}, {"quantity": "change in the ideal work of separation, in eV for each guest, when the interface is parted into two free faces, with the guest on the face of the other material", "methods_and_checks": [{"for": ["H", "C", "N", "O", "F", "Mg", "Al", "Si", "P", "S", "Cl", "Ti", "Ni", "Cu", "Zn", "Nb", "Ru", "Ag", "Sn", "Ta", "W", "Re"], "about": "r²SCAN relaxations, from a learned potential's search, with the other methods as single points on those structures, scaled to their own lattices. They're at 0 K, with one guest in a small periodic cell. In our tests on 6 cases at interfaces, twice the area moved the lowest segregation energy by 0.04 eV on average (8% of the mean size, and at most 0.11 eV), and the change in the work of separation by 0.07 eV on average (8% of the mean size, and at most 0.18 eV). Harder searches on other potentials found a form over 0.05 eV lower, in the bulk or at the interface, in none of 20 random cases, and on the faces in 4 of 20. None of those tests had a compound wire or SiO2. This sort missed its lab check, of the sign of a guest's effect on adhesion. With the guest in the lowest form that counted on either face, r²SCAN (in some cases r²SCAN+rVV10) had the right sign in 12 of 13 cases where it lowers a measured adhesion, and in 6 of 11 where it raises one (3 of 11 before we found values on oxides' faces unsound, and stopped counting them). With the guest kept on the wire's face those were 9 of 13 and 9 of 11. Most of the measurements are loose, and a bare face can be far more reactive than a real one."}, {"for": ["Mn", "Co"], "about": "r²SCAN relaxations, from a learned potential's search, with the other methods as single points on those structures, scaled to their own lattices. They're at 0 K, with one guest in a small periodic cell. In our tests on 6 cases at interfaces, twice the area moved the lowest segregation energy by 0.04 eV on average (8% of the mean size, and at most 0.11 eV), and the change in the work of separation by 0.07 eV on average (8% of the mean size, and at most 0.18 eV). Harder searches on other potentials found a form over 0.05 eV lower, in the bulk or at the interface, in none of 20 random cases, and on the faces in 4 of 20. None of those tests had a compound wire or SiO2. This sort missed its lab check, of the sign of a guest's effect on adhesion. With the guest in the lowest form that counted on either face, r²SCAN (in some cases r²SCAN+rVV10) had the right sign in 12 of 13 cases where it lowers a measured adhesion, and in 6 of 11 where it raises one (3 of 11 before we found values on oxides' faces unsound, and stopped counting them). With the guest kept on the wire's face those were 9 of 13 and 9 of 11. Most of the measurements are loose, and a bare face can be far more reactive than a real one."}], "members": [{"member": "H", "note": "In its lowest form at the interface the guest has slipped into or just under the first layer of the Ti, and deeper places there may be lower still. In r²SCAN and RPBE, on the faces, the cell without the guest is magnetic, which may be an artefact.", "r²SCAN": -0.43, "PBEsol": -0.41, "RPBE": -0.5}, {"member": "C", "note": "In r²SCAN and RPBE, on the faces, the cell without the guest is magnetic, which may be an artefact.", "r²SCAN": 0.66, "PBEsol": 0.6, "RPBE": 0.61}, {"member": "N", "note": "In r²SCAN and RPBE, on the faces, the cell without the guest is magnetic, which may be an artefact.", "r²SCAN": 0.32, "PBEsol": 0.2, "RPBE": 0.0}, {"member": "O", "note": "A form at the interface that relaxed about 0.4 eV lower isn't counted, since in it the guest had moved into a grain. In r²SCAN and RPBE, on the faces, the cell without the guest is magnetic, which may be an artefact.", "r²SCAN": -1.05, "PBEsol": -1.2, "RPBE": -1.5}, {"member": "F", "note": "A form at the interface that relaxed about 0.1 eV lower isn't counted, since in it the guest had moved into a grain. In its lowest form at the interface the guest has slipped into or just under the first layer of the Ti, and deeper places there may be lower still. In r²SCAN and RPBE, on the faces, the cell without the guest is magnetic, which may be an artefact.", "r²SCAN": -1.84, "PBEsol": -1.96, "RPBE": -2.11}, {"member": "Mg", "note": "A form at the interface that relaxed about 0.4 eV lower isn't counted, since in it the materials mixed. In r²SCAN and RPBE, on the faces, the cell without the guest is magnetic, which may be an artefact.", "r²SCAN": -1.2, "PBEsol": -1.34, "RPBE": -1.14}, {"member": "Al", "note": "A form at the interface that relaxed about 0.2 eV lower isn't counted, since in it the materials mixed. A form that counts at the interface moves three or more of the host's atoms by over 0.6 Å in this narrow cell, so its energy may depend on the coverage. In r²SCAN and RPBE, on the faces, the cell without the guest is magnetic, which may be an artefact.", "r²SCAN": 1.14, "PBEsol": 1.3, "RPBE": 0.91}, {"member": "Si", "note": "A form that counts at the interface moves three or more of the host's atoms by over 0.6 Å in this narrow cell, so its energy may depend on the coverage. In r²SCAN and RPBE, on the faces, the cell without the guest is magnetic, which may be an artefact.", "r²SCAN": 1.51, "PBEsol": 1.62, "RPBE": 1.21}, {"member": "P", "note": "In r²SCAN and RPBE, on the faces, the cell without the guest is magnetic, which may be an artefact.", "r²SCAN": 0.54, "PBEsol": 0.69, "RPBE": 0.24}, {"member": "S", "note": "A form at the interface that relaxed about 0.2 eV lower isn't counted, since in it the guest had moved into a grain. In r²SCAN and RPBE, on the faces, the cell without the guest is magnetic, which may be an artefact.", "r²SCAN": -1.25, "PBEsol": -0.89, "RPBE": -1.54}, {"member": "Cl", "note": "A form at the interface that relaxed about 2.4 eV lower isn't counted, since in it the materials mixed. A form at the interface that relaxed about 2.6 eV lower isn't counted, since in it the guest had moved into a grain. In r²SCAN and RPBE, on the faces, the cell without the guest is magnetic, which may be an artefact.", "r²SCAN": -5.09, "PBEsol": -4.8, "RPBE": -5.07}, {"member": "Ti", "note": "A form at the interface that relaxed about 0.4 eV lower isn't counted, since in it the materials mixed. In r²SCAN and RPBE, on the faces, the cell without the guest is magnetic, which may be an artefact.", "r²SCAN": 1.36, "PBEsol": 1.44, "RPBE": 1.36}, {"member": "Mn", "r²SCAN": 0.96, "PBEsol": 2.34, "RPBE": 1.38}, {"member": "Co", "r²SCAN": 1.27, "PBEsol": 1.06, "RPBE": 0.92}, {"member": "Ni", "note": "A form that counts at the interface moves three or more of the host's atoms by over 0.6 Å in this narrow cell, so its energy may depend on the coverage. In r²SCAN and RPBE, on the faces, the cell without the guest is magnetic, which may be an artefact.", "r²SCAN": 1.29, "PBEsol": 1.09, "RPBE": 0.67}, {"member": "Cu", "note": "A form that counts at the interface moves three or more of the host's atoms by over 0.6 Å in this narrow cell, so its energy may depend on the coverage. In r²SCAN and RPBE, on the faces, the cell without the guest is magnetic, which may be an artefact.", "r²SCAN": 0.79, "PBEsol": 0.74, "RPBE": 0.21}, {"member": "Zn", "note": "A form that counts at the interface moves three or more of the host's atoms by over 0.6 Å in this narrow cell, so its energy may depend on the coverage. In r²SCAN and RPBE, on the faces, the cell without the guest is magnetic, which may be an artefact.", "r²SCAN": 0.49, "PBEsol": 0.67, "RPBE": 0.07}, {"member": "Nb", "note": "A form that counts at the interface moves three or more of the host's atoms by over 0.6 Å in this narrow cell, so its energy may depend on the coverage. In r²SCAN and RPBE, on the faces, the cell without the guest is magnetic, which may be an artefact.", "r²SCAN": 1.82, "PBEsol": 2.26, "RPBE": 1.6}, {"member": "Ru", "note": "A form that counts at the interface moves three or more of the host's atoms by over 0.6 Å in this narrow cell, so its energy may depend on the coverage. A form on the faces that relaxed about 0.3 eV lower isn't counted, since in it the guest has sunk into the other material, or displaced one of its atoms. In r²SCAN and RPBE, on the faces, the cell without the guest is magnetic, which may be an artefact.", "r²SCAN": 1.77, "PBEsol": 1.66, "RPBE": 1.14}, {"member": "Ag", "note": "A form at the interface that relaxed about 1.0 eV lower isn't counted, since in it the materials mixed. In r²SCAN and RPBE, on the faces, the cell without the guest is magnetic, which may be an artefact.", "r²SCAN": -1.28, "PBEsol": -1.36, "RPBE": -1.63}, {"member": "Sn", "note": "A form at the interface that relaxed about 0.9 eV lower isn't counted, since in it the materials mixed. In r²SCAN and RPBE, on the faces, the cell without the guest is magnetic, which may be an artefact.", "r²SCAN": -0.99, "PBEsol": -0.91, "RPBE": -1.14}, {"member": "Ta", "note": "In r²SCAN and RPBE, on the faces, the cell without the guest is magnetic, which may be an artefact.", "r²SCAN": 2.51, "PBEsol": 2.41, "RPBE": 2.27}, {"member": "W", "note": "A form at the interface that relaxed about 0.3 eV lower isn't counted, since in it the materials mixed. A form that counts at the interface moves three or more of the host's atoms by over 0.6 Å in this narrow cell, so its energy may depend on the coverage. In r²SCAN and RPBE, on the faces, the cell without the guest is magnetic, which may be an artefact.", "r²SCAN": 3.07, "PBEsol": 3.05, "RPBE": 2.5}, {"member": "Re", "note": "A form at the interface that relaxed about 0.1 eV lower isn't counted, since in it the materials mixed. A form that counts at the interface moves three or more of the host's atoms by over 0.6 Å in this narrow cell, so its energy may depend on the coverage. In r²SCAN and RPBE, on the faces, the cell without the guest is magnetic, which may be an artefact.", "r²SCAN": 2.29, "PBEsol": 2.03, "RPBE": 1.8}], "agreement": {"margin": 0.05, "PBEsol against r²SCAN": {"on_each_member's_sign": {"agree": 24, "disagree": 0}, "on_each_pair's_order": {"agree": 253, "disagree": 14, "too_close_to_tell": 9}, "mean_difference": 0.0679, "mean_absolute_difference_as_percent_of_the_mean_size": 13.9, "mean_absolute_difference_in_changes_between_members_as_percent_of_their_mean_size": 16.1}, "RPBE against r²SCAN": {"on_each_member's_sign": {"agree": 23, "disagree": 0, "too_close_to_tell": 1}, "on_each_pair's_order": {"agree": 255, "disagree": 11, "too_close_to_tell": 10}, "mean_difference": -0.267, "mean_absolute_difference_as_percent_of_the_mean_size": 21.2, "mean_absolute_difference_in_changes_between_members_as_percent_of_their_mean_size": 14.5}}}]}